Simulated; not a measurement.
{"formula": "Ti3TaGa2C2", "space_group": "P3m1", "property": "Bader charges", "method": {"name": "r²SCAN, with Bader's analysis of the density", "program": "our DFT code", "known_error": "In our tests on over 100 crystals, our DFT code's and VASP's mean charges of an element differed by 0.01 e in the median, and by about 0.3 e at most, in perchlorates, where our DFT code's match a calculation with all the electrons."}, "notes": ["Sites are numbered by element in the order of the structure's list, and are given only where an element's atoms differ by 0.05 e or more.", "A Bader charge is not an oxidation state: in a salt it's usually smaller, and in an alloy it also counts how the atoms share the space.", "Our own script averages the atoms' charges, and gives any maximum of the density on a bond between two like atoms of a non-metal or metalloid to those atoms.", "Electrons between the atoms, as in an electride, count as an atom's unless the density has a maximum there.", "The values leave out spin–orbit coupling."], "values": {"mean_charges_e": {"Ti": 1.51, "Ta": 1.3, "Ga": -0.87, "C": -2.05}, "charges_of_unlike_sites_e": {"Ga1": -0.8, "Ga2": -0.95}, "mean_basin_volumes_Å3": {"Ti": 9.6, "Ta": 13.9, "Ga": 21.0, "C": 12.5}}, "structure": {"cell": {"a": 3.07, "c": 13.438}, "sites": [["Ti", "1a", 0, 0, 0], ["Ti", "1a", 0, 0, 0.3256], ["Ti", "1b", "1/3", "2/3", 0.4962], ["Ta", "1b", "1/3", "2/3", 0.8216], ["Ga", "1a", 0, 0, 0.6569], ["Ga", "1b", "1/3", "2/3", 0.1631], ["C", "1c", "2/3", "1/3", 0.4107], ["C", "1c", "2/3", "1/3", 0.9158]], "relaxed_in": "r²SCAN", "starting_structure": "a calculated one from the Open Quantum Materials Database"}, "ground_state": {"method": "r²SCAN", "program": "our DFT code", "energy_above_hull_meV_per_atom": 8, "magnetic_order": "none"}, "notes_on_the_results": {"notes": ["The remaining notes are on the crystal's structure and ground state.", "The crystal lies 8 meV per atom above another structure of this formula, one from our own calculations in space group Pmc2_1."]}, "run_times": {"this_property": ["Our DFT code, r²SCAN single point with Bader charges (8 atoms, 972 k-points): 32 s on 4 vCPUs (AMD EPYC)."]}}